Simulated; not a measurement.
{"formula": "Y5Co2Te", "space_group": "I4/mcm", "property": "electric field gradients and quadrupole couplings", "method": {"name": "r²SCAN", "program": "dft", "known_error": "In our tests on 74 crystals, none a known magnet or with a U, 83 quadrupole couplings lay typically 10% from the measured ones, but small ones can be far off, and in four salts with nearly degenerate d orbitals Fe's Mössbauer splittings were mostly 1.6 to 3 times too large."}, "notes": ["The gradients are for atoms at rest. Vzz is the tensor's principal value of largest size. A coupling is the size of eQVzz/h, for the isotope's tabulated quadrupole moment Q (Stone, IAEA, INDC(NDS)-0833, 2021). A site's number counts its element's sites in the structure's order.", "Spin–orbit coupling is left out, which can move the gradients at and beside Te. In our tests it moved some heavy elements' by next to nothing, and Bi's in Bi₂Se₃ by over half.", "The remaining notes are on the crystal's structure and ground state.", "r²SCAN can give a metal moments that are too large, or that the real one lacks, and can choose the wrong order."], "caution": "Some of these results are doubtful; see the notes after them.", "structure": {"cell": {"a": 7.725, "c": 13.258}, "sites": [["Y", "4c", 0, 0, 0], ["Y", "16l", 0.1527, 0.6527, 0.1354], ["Co", "8h", 0.3619, 0.8619, 0], ["Te", "4a", 0, 0, 0.25]], "relaxed_in": "r²SCAN", "starting_structure": "a calculated one from the Alexandria database"}, "values": {"sites": {"Y1": {"Vzz_1e21_V_per_m2": 12.2, "asymmetry": 0.5}, "Y2": {"Vzz_1e21_V_per_m2": 3.05, "asymmetry": 0.83}, "Co": {"Vzz_1e21_V_per_m2": -2.27, "asymmetry": 0.07, "Vzz_axis": "at right angles to c", "isotope": "59Co", "quadrupole_coupling_size_MHz": 23.0, "highest_NQR_line_MHz": 4.93}, "Te": {"Vzz_1e21_V_per_m2": 2.02, "asymmetry": 0.55}}}, "ground_state": {"method": "r²SCAN", "program": "dft", "energy_above_hull_meV_per_atom": 55, "magnetic_order": "antiferromagnetic"}, "notes_on_the_results": {"notes": ["Among the atoms of Co, Vzz lies along 2 different directions.", "By Löwdin's projections, Co's d orbitals hold 7.83 electrons, and dxy + dx²−y² − (dxz + dyz)/2 − dz² is −0.13, with z along the axis of Vzz. These counts move charge from anions to cations, so they compare only between sites with like neighbours, and to about 0.03 electron. A positive imbalance makes Vzz more positive, but uneven p orbitals, which aren't counted, often outweigh it.", "At Y1, Y2 and Te, a coarser mesh of k-points may change the gradient by up to a quarter, or by 0.04 × 10²¹ V/m² where it is small.", "The gradients are those of the magnetic state, whose order, uneven filling of the orbitals or slight distortion can give a site a gradient or an asymmetry that the structure's symmetry forbids. Where it makes a site's atoms differ, the largest is given. Vzz runs from −2.27 to +2.15 at Co and from −2.80 to +3.05 at Y2. An NQR line leaves out the hyperfine field of that order, which would split it.", "Where the asymmetry is near 1, Vzz's sign and axis say little.", "The remaining notes are on the crystal's structure and ground state.", "In its magnetic order, a distortion shifts atoms by up to 0.01 Å, which is averaged out in the structure that is given."]}, "run_times": {"this_property": ["r²SCAN single point with electric field gradients, 2 runs (32 atoms, spin-polarised): 64 s (72 k-points) and 1.8 min (128 k-points) on 16 vCPUs (AMD EPYC).", "r²SCAN single point (32 atoms, 128 k-points, spin-polarised): 2.0 min on 16 vCPUs (AMD EPYC).", "Together these used 78 vCPU-minutes."]}}